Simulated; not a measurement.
{"formula": "Sc6NiIn2", "space_group": "P-62m", "property": "electric field gradients and quadrupole couplings", "method": {"name": "r²SCAN", "program": "our DFT code", "known_error": "In our tests on 74 crystals, none a known magnet or with a U, 83 quadrupole couplings lay typically 10% from the measured ones, but small ones can be far off, and in four salts with nearly degenerate d orbitals Fe's Mössbauer splittings were mostly 1.6 to 3 times too large."}, "notes": ["The gradients are for atoms at rest. Vzz is the tensor's principal value of largest size. A coupling is the size of eQVzz/h, for the isotope's tabulated quadrupole moment Q (Stone, IAEA, INDC(NDS)-0833, 2021). A site's number counts its element's sites in the structure's order.", "Spin–orbit coupling is left out, which can move the gradients at and beside In. In our tests it moved some heavy elements' by next to nothing, and Bi's in Bi₂Se₃ by over half.", "The gradient at Ni is less sure than the known error says. In our repeats of gradients over 0.3 × 10²¹ V/m² that passed our other checks, our DFT code's and VASP's sizes differed by over a quarter at 17 of 48 sites of Ni and 12 of 44 of Ir, against 4% of all others.", "The gradients are those of the magnetic state, whose order, uneven filling of the orbitals or slight distortion can give a site a gradient or an asymmetry that the structure's symmetry forbids. Where it makes a site's atoms differ, the largest is given. An NQR line leaves out the hyperfine field of that order, which would split it.", "The remaining notes are on the crystal's structure and ground state.", "r²SCAN can give a metal moments that are too large, or that the real one lacks, and can choose the wrong order."], "caution": "Some of these results are doubtful; see the notes after them.", "values": {"sites": {"Sc1": {"Vzz_1e21_V_per_m2": -2.04, "asymmetry": 0.55, "isotope": "45Sc", "quadrupole_coupling_size_MHz": 10.8, "highest_NQR_line_MHz": 2.25}, "Sc2": {"Vzz_1e21_V_per_m2": 1.0, "asymmetry": 0.75, "isotope": "45Sc", "quadrupole_coupling_size_MHz": 5.34, "highest_NQR_line_MHz": 1.07}, "Ni": {"Vzz_1e21_V_per_m2": 8.29, "asymmetry": 0.0, "isotope": "61Ni", "quadrupole_coupling_size_MHz": 32.5, "highest_NQR_line_MHz": 16.2}, "In": {"Vzz_1e21_V_per_m2": 17.7, "asymmetry": 0.0, "Vzz_axis": "along c", "isotope": "115In", "quadrupole_coupling_size_MHz": 330, "highest_NQR_line_MHz": 54.9}}}, "structure": {"cell": {"a": 8.139, "c": 3.482}, "sites": [["Sc", "3f", 0.3924, 0, 0], ["Sc", "3g", 0.7618, 0, 0.5], ["Ni", "1a", 0, 0, 0], ["In", "2d", "1/3", "2/3", 0.5]], "relaxed_in": "r²SCAN", "starting_structure": "a calculated one from the Alexandria database"}, "ground_state": {"method": "r²SCAN", "program": "our DFT code", "energy_above_hull_meV_per_atom": 11, "magnetic_order": "ferromagnetic"}, "notes_on_the_results": {"notes": ["By Löwdin's projections, In's p orbital along the axis of Vzz holds 0.77 electrons, and the two across it 1.10 each on average. These counts move charge from anions to cations, so they compare only between sites with like neighbours, and to about 0.03 electron. In our tests such counts followed large changes of a gradient, but not always those of about 10%.", "At Sc1, Sc2 and Ni, a coarser mesh of k-points may change the gradient by up to a quarter, or by 0.04 × 10²¹ V/m² where it is small."]}, "run_times": {"this_property": ["Our DFT code, r²SCAN single point with electric field gradients, 2 runs (9 atoms, spin-polarised): 57 s (1,152 k-points) and 96 s (2,300 k-points) on 16 vCPUs (AMD EPYC).", "Our DFT code, r²SCAN single point (9 atoms, 504 k-points, spin-polarised): 2.4 min on 4 vCPUs (AMD EPYC).", "Together these used 50 vCPU-minutes."]}}